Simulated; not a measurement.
{"material": "Nb₄N₅ on Ge(111)", "family": "metallic compounds on silicon and germanium", "design": {"semiconductor": "Ge", "face": "(111)", "contact": "Nb4N5"}, "name": "Nb₄N₅ on Ge(111)", "semiconductor": "Ge", "semiconductor_face": "(111)", "contact": "Nb4N5", "contact_structure": "relaxed from COD 1539323", "contact_space_group": "I4/m", "spin": "none, so any magnetic order is left out", "terminating_element": null, "segregated_element": null, "method": "Periodic cells of alternating semiconductor and contact, each with two interfaces and its own orientation of the contact, which takes the strain. The learned potential PET-MAD chose each cell's endings and arrangement. Our DFT code then relaxed all but the semiconductor's middle in r²SCAN (PAW, 480 eV). A barrier joins r²SCAN's Fermi level to the bulk's HSE06 band edges through the electrostatic potential in that middle, with spin–orbit coupling in the valence edge. It and the interface energy are means of the cell's two interfaces. The interface energy is against the bulk semiconductor and the strained contact, whose strain energy is the learned potential's, at the chemical potentials given, which are in the middle of any range that is left free, and against the pure element for any added atoms. That with no reservoir has each cell at the potentials that favour it least, of those that the two crystals allow. A relaxation has settled once its forces are under 0.12 eV/Å and the next step promises under 0.03 eV, or once they are under 0.35 eV/Å and two steps have gained under 0.03 eV.", "check_against_measurements": {"summary": "This method failed its comparison with measurements on such contacts. Against published barriers of 12 compound contacts on Si and Ge, half of them sputtered nitrides and most with one reading, it was 0.30 eV off (root mean square). The difference between two contacts was 0.36 eV off, which is worse than the 0.26 eV of predicting none, and had the right sign in only 7 of 18 pairs that differ by 0.2 eV or more. Three of the nitrides, including the worst miss, had an amorphous layer at the interface, which the calculation lacks, but it fails without them too. SiGe and interface energies are unchecked. So these values are this method's, and aren't known to be a real contact's.", "properties": {}}, "known_limit": "In the comparison with measurements, six of the seven contacts on Ge whose electron barriers were calculated under 0.35 eV measure 0.49 to 0.60 eV. So a low calculated electron barrier on Ge, or a high one for holes, is probably not a real contact's.", "notes": ["every interface is clean and at 0 K; the search lets the outer 3 to 4 Å of each crystal mix, which for a reactive metal can take up most or all of the contact, as that may be only 11 Å thick", "the search is short and can miss the lowest arrangement, and the barriers have no image lowering or band bending", "the k-mesh is shifted to leave out the zone's centre, so states at a band's very edge aren't sampled; a negative barrier means that the Fermi level lies in the band, and its size is rough", "VASP supplied the band edges' small steps from the k-mesh to the true extrema, and the spin–orbit shift"], "caution": "Some of these results are doubtful; see the notes after them.", "electron_barrier_eV": 0.59, "hole_barrier_eV": 0.07, "hse06_band_gap_eV": 0.65, "interface_energy_J_per_m2": 1.69, "interface_energy_with_no_reservoir_J_per_m2": 1.92, "values_are": "means over the cells", "cells_without_a_result": 0, "barrier_standard_error_eV": 0.07, "barrier_standard_error_is": "from the 0.14 eV by which such a contact's cells usually scatter", "chemical_potentials_against_the_elements_eV": {"Ge": 0.0, "Nb": -1.39, "N": -1.11}, "cells": [{"contact_face": "(101)", "contact_strains_percent": [1.0, -0.9], "area_angstrom2": 55.8, "formula": "Ge64N40Nb33", "electron_barrier_eV": 0.63, "hole_barrier_eV": 0.02, "interface_energy_J_per_m2": 1.5, "rough_electron_barriers_at_the_semiconductors_upper_and_lower_faces_from_the_field_in_its_middle_eV": [0.88, 0.39], "k_mesh": [4, 4, 1], "largest_force_eV_per_angstrom": 0.097, "relaxation_settled": true, "thickest_mixed_layer_angstrom": 0.0, "contact_atoms": 73, "contact_atoms_over_3.6_angstrom_from_the_semiconductors": 56, "structure_from_the_learned_potential": {"lattice_angstrom": [[0.0, 6.951, 0.0], [-8.027, 0.0, 0.0], [-3.976, -0.529, 41.497]], "species": ["N", "N", "Nb", "Nb", "N", "N", "Nb", "Nb", "N", "N", "Nb", "Nb", "N", "N", "Nb", "Nb", "N", "N", "Nb", "Ge", "Ge", "Ge", "Ge", "Ge", "Ge", "Ge", "Ge", "Ge", "Ge", "Ge", "Ge", "Ge", "Ge", "Ge", "Ge", "Ge", "Ge", "Ge", "Ge", "Ge", "Ge", "Ge", "Ge", "Ge", "Ge", "Ge", "Ge", "Ge", "Ge", "Ge", "Ge", "Ge", "Ge", "Ge", "Ge", "Ge", "Ge", "Ge", "Ge", "Ge", "Ge", "Ge", "Ge", "Ge", "Ge", "Ge", "Ge", "Ge", "Ge", "Ge", "Ge", "Ge", "Ge", "Ge", "Ge", "Ge", "Ge", "Ge", "Ge", "Ge", "Ge", "Ge", "Ge", "N", "N", "Nb", "Nb", "N", "N", "Nb", "Nb", "N", "N", "Nb", "Nb", "N", "N", "Nb", "Nb", "N", "N", "N", "N", "Nb", "Nb", "N", "N", "Nb", "Nb", "N", "N", "Nb", "Nb", "N", "N", "Nb", "Nb", "N", "N", "N", "N", "Nb", "Nb", "N", "N", "Nb", "Nb", "N", "N", "Nb", "Nb", "N", "N", "Nb", "Nb", "N", "N"], "cartesian_positions_angstrom": [[-4.802, 5.806, -16.84], [-0.751, 2.357, -16.776], [-4.111, 0.915, -16.412], [-0.079, 4.459, -16.388], [-3.616, 3.009, -16.074], [-7.681, 6.52, -16.068], [-3.048, 5.093, -15.748], [-7.064, 1.557, -15.632], [-6.492, 3.681, -15.284], [-2.455, 0.248, -15.284], [-5.86, 5.727, -15.068], [-1.715, 2.417, -15.023], [-1.328, 4.382, -14.654], [-5.368, 0.91, -14.602], [-4.799, 3.076, -14.454], [-0.884, 6.447, -14.363], [-4.177, 4.937, -13.93], [-0.234, 1.58, -13.81], [-3.836, 6.887, -13.597], [-6.254, 5.822, -12.143], [-8.017, 2.202, -12.007], [-3.852, 2.352, -11.979], [-1.943, 5.87, -11.852], [-5.995, 3.492, -11.286], [-1.902, 3.523, -11.113], [-4.131, 6.95, -10.99], [-0.003, 0.029, -10.91], [-6.022, 3.476, -8.756], [-1.97, 3.475, -8.65], [-4.032, 6.947, -8.555], [-8.005, 6.946, -8.505], [-4.015, 4.595, -7.82], [-7.997, 4.61, -7.785], [-2.0, 1.169, -7.784], [-6.019, 1.204, -7.777], [-6.02, 1.158, -5.325], [0.0, 4.634, -5.325], [-2.007, 1.158, -5.325], [-4.013, 4.634, -5.325], [-4.013, 2.317, -4.506], [-6.02, 5.793, -4.506], [0.0, 2.317, -4.506], [-2.007, 5.793, -4.506], [-4.013, 2.317, -2.048], [-6.02, 5.793, -2.048], [0.0, 2.317, -2.048], [-2.007, 5.793, -2.048], [-2.007, 3.476, -1.229], [-4.013, 6.951, -1.229], [-6.02, 3.476, -1.229], [0.0, 6.951, -1.229], [-2.007, 3.476, 1.229], [-4.013, 6.951, 1.229], [-6.02, 3.476, 1.229], [0.0, 6.951, 1.229], [0.0, 4.634, 2.048], [-2.007, 1.158, 2.048], [-4.013, 4.634, 2.048], [-6.02, 1.158, 2.048], [0.0, 4.634, 4.506], [-2.007, 1.158, 4.506], [-4.013, 4.634, 4.506], [-6.02, 1.158, 4.506], [-6.02, 5.793, 5.325], [0.0, 2.317, 5.325], [-2.007, 5.793, 5.325], [-4.013, 2.317, 5.325], [-6.046, 5.814, 7.778], [-0.028, 2.295, 7.78], [-3.993, 2.316, 7.784], [-2.012, 5.797, 7.813], [-6.034, 3.473, 8.493], [-4.042, 6.952, 8.64], [-1.993, 3.48, 8.662], [-0.012, 0.003, 8.709], [-5.979, 3.519, 10.901], [-4.071, 6.896, 11.103], [-1.915, 3.485, 11.128], [-0.052, 6.91, 11.212], [-6.058, 1.271, 11.864], [-3.991, 4.56, 11.912], [-2.135, 1.174, 11.949], [-7.864, 4.573, 12.069], [-5.92, 1.852, 13.708], [-1.944, 5.463, 13.997], [-5.297, 3.886, 14.252], [-1.311, 0.413, 14.416], [-0.848, 2.478, 14.542], [-4.848, 5.978, 14.551], [-0.458, 4.418, 14.846], [-4.458, 1.024, 14.93], [-3.767, 3.167, 15.179], [-7.689, 6.679, 15.163], [-7.097, 1.824, 15.555], [-3.159, 5.207, 15.574], [-6.603, 3.902, 15.879], [-2.579, 0.395, 15.952], [-6.12, 5.954, 16.245], [-2.108, 2.514, 16.298], [-5.388, 1.07, 16.692], [-1.382, 4.538, 16.694], [-0.288, 1.868, 17.401], [-4.296, 5.38, 17.429], [-3.589, 0.457, 17.869], [-7.617, 3.914, 17.819], [-7.083, 6.002, 18.18], [-3.092, 2.542, 18.191], [-6.552, 1.196, 18.466], [-2.538, 4.657, 18.502], [-1.961, 6.645, 18.886], [-5.975, 3.173, 18.868], [-1.364, 1.668, 19.242], [-5.383, 5.129, 19.247], [-0.811, 3.815, 19.565], [-4.846, 0.35, 19.578], [-4.327, 2.452, 19.917], [-0.316, 5.921, 19.904], [-7.636, 1.019, 20.326], [-3.616, 4.513, 20.338], [-2.523, 1.852, 21.049], [-6.534, 5.324, 21.035], [-5.83, 0.422, 21.466], [-1.809, 3.9, 21.461], [-1.306, 6.001, 21.803], [-5.314, 2.521, 21.807], [-0.769, 1.199, 22.124], [-4.769, 4.684, 22.113], [-4.189, 6.652, 22.501], [-0.166, 3.164, 22.49], [-3.604, 1.67, 22.895], [-7.616, 5.143, 22.868], [-3.066, 3.823, 23.187], [-7.083, 0.327, 23.199], [-6.56, 2.404, 23.524], [-2.546, 5.918, 23.542], [-1.838, 1.012, 23.982], [-5.845, 4.449, 23.944]]}, "structure_relaxed_in_r2scan": {"lattice_angstrom": [[0.0, 6.951, 0.0], [-8.027, 0.0, 0.0], [-3.955, -0.541, 41.487]], "species": ["N", "N", "Nb", "Nb", "N", "N", "Nb", "Nb", "N", "N", "Nb", "Nb", "N", "N", "Nb", "Nb", "N", "N", "Nb", "Ge", "Ge", "Ge", "Ge", "Ge", "Ge", "Ge", "Ge", "Ge", "Ge", "Ge", "Ge", "Ge", "Ge", "Ge", "Ge", "Ge", "Ge", "Ge", "Ge", "Ge", "Ge", "Ge", "Ge", "Ge", "Ge", "Ge", "Ge", "Ge", "Ge", "Ge", "Ge", "Ge", "Ge", "Ge", "Ge", "Ge", "Ge", "Ge", "Ge", "Ge", "Ge", "Ge", "Ge", "Ge", "Ge", "Ge", "Ge", "Ge", "Ge", "Ge", "Ge", "Ge", "Ge", "Ge", "Ge", "Ge", "Ge", "Ge", "Ge", "Ge", "Ge", "Ge", "Ge", "N", "N", "Nb", "Nb", "N", "N", "Nb", "Nb", "N", "N", "Nb", "Nb", "N", "N", "Nb", "Nb", "N", "N", "N", "N", "Nb", "Nb", "N", "N", "Nb", "Nb", "N", "N", "Nb", "Nb", "N", "N", "Nb", "Nb", "N", "N", "N", "N", "Nb", "Nb", "N", "N", "Nb", "Nb", "N", "N", "Nb", "Nb", "N", "N", "Nb", "Nb", "N", "N"], "cartesian_positions_angstrom": [[-4.778, 5.882, -16.85], [-0.735, 2.411, -16.818], [-4.033, 0.954, -16.399], [-0.076, 4.5, -16.376], [-3.653, 3.045, -16.114], [-7.687, 6.559, -16.088], [-3.087, 5.135, -15.716], [-7.141, 1.56, -15.64], [-6.506, 3.697, -15.318], [-2.436, 0.27, -15.35], [-5.9, 5.738, -15.035], [-1.742, 2.431, -14.997], [-1.33, 4.358, -14.618], [-5.375, 0.926, -14.676], [-4.791, 3.14, -14.459], [-0.919, 6.397, -14.341], [-4.176, 4.951, -13.897], [-0.236, 1.582, -13.811], [-3.841, 6.918, -13.609], [-6.278, 5.825, -12.156], [-8.049, 2.194, -12.002], [-3.925, 2.342, -11.943], [-1.921, 5.876, -11.85], [-6.041, 3.492, -11.25], [-1.953, 3.517, -11.13], [-4.124, 6.949, -10.979], [0.006, 0.033, -10.878], [-6.04, 3.48, -8.72], [-1.98, 3.477, -8.659], [-4.035, 6.939, -8.54], [-8.008, 6.955, -8.478], [-4.019, 4.587, -7.818], [-8.017, 4.609, -7.78], [-2.007, 1.171, -7.784], [-6.019, 1.197, -7.77], [-6.02, 1.158, -5.325], [0.0, 4.634, -5.325], [-2.007, 1.158, -5.325], [-4.013, 4.634, -5.325], [-4.013, 2.317, -4.506], [-6.02, 5.793, -4.506], [0.0, 2.317, -4.506], [-2.007, 5.793, -4.506], [-4.013, 2.317, -2.048], [-6.02, 5.793, -2.048], [0.0, 2.317, -2.048], [-2.007, 5.793, -2.048], [-2.007, 3.476, -1.229], [-4.013, 6.951, -1.229], [-6.02, 3.476, -1.229], [0.0, 6.951, -1.229], [-2.007, 3.476, 1.229], [-4.013, 6.951, 1.229], [-6.02, 3.476, 1.229], [0.0, 6.951, 1.229], [0.0, 4.634, 2.048], [-2.007, 1.158, 2.048], [-4.013, 4.634, 2.048], [-6.02, 1.158, 2.048], [0.0, 4.634, 4.506], [-2.007, 1.158, 4.506], [-4.013, 4.634, 4.506], [-6.02, 1.158, 4.506], [-6.02, 5.793, 5.325], [0.0, 2.317, 5.325], [-2.007, 5.793, 5.325], [-4.013, 2.317, 5.325], [-6.046, 5.815, 7.773], [-0.036, 2.296, 7.777], [-3.993, 2.313, 7.78], [-2.019, 5.791, 7.816], [-6.035, 3.468, 8.454], [-4.044, 6.947, 8.624], [-2.0, 3.472, 8.659], [-0.015, -0.004, 8.683], [-6.004, 3.519, 10.856], [-4.083, 6.894, 11.095], [-1.93, 3.466, 11.138], [-0.048, 6.906, 11.197], [-6.062, 1.282, 11.84], [-4.014, 4.559, 11.86], [-2.134, 1.143, 11.951], [-7.872, 4.567, 12.041], [-5.913, 1.834, 13.69], [-1.957, 5.441, 13.96], [-5.24, 3.938, 14.254], [-1.31, 0.392, 14.404], [-0.843, 2.465, 14.508], [-4.818, 5.977, 14.47], [-0.447, 4.393, 14.787], [-4.451, 0.977, 14.847], [-3.736, 3.118, 15.164], [-7.66, 6.61, 15.111], [-7.068, 1.726, 15.485], [-3.104, 5.14, 15.562], [-6.604, 3.861, 15.853], [-2.542, 0.375, 15.951], [-6.124, 5.975, 16.172], [-2.114, 2.517, 16.249], [-5.36, 1.033, 16.687], [-1.35, 4.516, 16.695], [-0.263, 1.894, 17.373], [-4.282, 5.386, 17.404], [-3.531, 0.444, 17.82], [-7.569, 3.904, 17.79], [-7.079, 6.002, 18.129], [-3.077, 2.526, 18.161], [-6.516, 1.146, 18.387], [-2.526, 4.614, 18.437], [-1.936, 6.648, 18.861], [-5.948, 3.175, 18.825], [-1.332, 1.696, 19.288], [-5.342, 5.17, 19.248], [-0.772, 3.806, 19.534], [-4.808, 0.347, 19.547], [-4.356, 2.468, 19.89], [-0.342, 5.928, 19.897], [-7.578, 0.996, 20.278], [-3.578, 4.481, 20.315], [-2.524, 1.87, 21.045], [-6.511, 5.344, 21.007], [-5.784, 0.436, 21.468], [-1.736, 3.908, 21.434], [-1.296, 6.02, 21.791], [-5.299, 2.549, 21.78], [-0.744, 1.179, 22.061], [-4.752, 4.665, 22.088], [-4.156, 6.65, 22.486], [-0.128, 3.158, 22.466], [-3.558, 1.697, 22.873], [-7.561, 5.146, 22.828], [-3.018, 3.826, 23.193], [-7.043, 0.344, 23.191], [-6.528, 2.44, 23.533], [-2.509, 5.94, 23.549], [-1.825, 0.985, 23.972], [-5.811, 4.456, 23.96]]}}, {"contact_face": "(101)", "contact_strains_percent": [1.0, -0.9], "area_angstrom2": 55.8, "formula": "Ge64N40Nb34", "electron_barrier_eV": 0.59, "hole_barrier_eV": 0.06, "interface_energy_J_per_m2": 1.65, "k_mesh": [4, 4, 1], "largest_force_eV_per_angstrom": 0.101, "relaxation_settled": true, "thickest_mixed_layer_angstrom": 0.0, "contact_atoms": 74, "contact_atoms_over_3.6_angstrom_from_the_semiconductors": 56, "structure_from_the_learned_potential": {"lattice_angstrom": [[0.0, 6.951, 0.0], [-8.027, 0.0, 0.0], [-1.921, 1.606, 41.71]], "species": ["N", "N", "Nb", "Nb", "N", "N", "Nb", "Nb", "N", "N", "Nb", "Nb", "N", "N", "Nb", "Nb", "N", "N", "Nb", "Ge", "Ge", "Ge", "Ge", "Ge", "Ge", "Ge", "Ge", "Ge", "Ge", "Ge", "Ge", "Ge", "Ge", "Ge", "Ge", "Ge", "Ge", "Ge", "Ge", "Ge", "Ge", "Ge", "Ge", "Ge", "Ge", "Ge", "Ge", "Ge", "Ge", "Ge", "Ge", "Ge", "Ge", "Ge", "Ge", "Ge", "Ge", "Ge", "Ge", "Ge", "Ge", "Ge", "Ge", "Ge", "Ge", "Ge", "Ge", "Ge", "Ge", "Ge", "Ge", "Ge", "Ge", "Ge", "Ge", "Ge", "Ge", "Ge", "Ge", "Ge", "Ge", "Ge", "Ge", "Nb", "N", "N", "Nb", "Nb", "N", "N", "Nb", "Nb", "N", "N", "Nb", "Nb", "N", "N", "Nb", "Nb", "N", "N", "N", "N", "Nb", "Nb", "N", "N", "Nb", "Nb", "N", "N", "Nb", "Nb", "N", "N", "Nb", "Nb", "N", "N", "N", "N", "Nb", "Nb", "N", "N", "Nb", "Nb", "N", "N", "Nb", "Nb", "N", "N", "Nb", "Nb", "N", "N"], "cartesian_positions_angstrom": [[-5.372, 2.292, -16.881], [-1.399, 5.75, -16.819], [-6.055, 0.245, -16.441], [-2.063, 3.652, -16.435], [-2.479, 1.576, -16.119], [-6.572, 5.098, -16.116], [-7.137, 3.004, -15.809], [-3.106, 6.541, -15.656], [-7.732, 0.912, -15.329], [-3.68, 4.425, -15.32], [-4.291, 2.374, -15.096], [-0.437, 5.7, -15.064], [-0.814, 3.73, -14.686], [-4.801, 0.244, -14.634], [-5.379, 5.022, -14.502], [-1.292, 1.687, -14.401], [-5.997, 3.128, -14.035], [-1.888, 6.542, -13.826], [-6.376, 1.182, -13.682], [-3.861, 2.31, -12.181], [-2.053, 5.944, -12.012], [-6.145, 5.767, -11.947], [-0.062, 2.246, -11.842], [-2.0, 3.558, -11.171], [-5.954, 3.418, -11.137], [-4.099, 0.05, -11.126], [-0.062, 6.933, -10.943], [-2.01, 3.512, -8.675], [-5.998, 3.46, -8.655], [-4.005, 6.96, -8.651], [-8.017, 6.925, -8.52], [-2.009, 1.186, -7.802], [-4.014, 4.644, -7.798], [-8.009, 4.596, -7.783], [-5.998, 1.161, -7.782], [-6.02, 1.158, -5.325], [0.0, 4.634, -5.325], [-2.007, 1.158, -5.325], [-4.013, 4.634, -5.325], [-4.013, 2.317, -4.506], [-6.02, 5.793, -4.506], [0.0, 2.317, -4.506], [-2.007, 5.793, -4.506], [-4.013, 2.317, -2.048], [-6.02, 5.793, -2.048], [0.0, 2.317, -2.048], [-2.007, 5.793, -2.048], [-2.007, 3.476, -1.229], [-4.013, 6.951, -1.229], [-6.02, 3.476, -1.229], [0.0, 6.951, -1.229], [-2.007, 3.476, 1.229], [-4.013, 6.951, 1.229], [-6.02, 3.476, 1.229], [0.0, 6.951, 1.229], [0.0, 4.634, 2.048], [-2.007, 1.158, 2.048], [-4.013, 4.634, 2.048], [-6.02, 1.158, 2.048], [0.0, 4.634, 4.506], [-2.007, 1.158, 4.506], [-4.013, 4.634, 4.506], [-6.02, 1.158, 4.506], [-6.02, 5.793, 5.325], [0.0, 2.317, 5.325], [-2.007, 5.793, 5.325], [-4.013, 2.317, 5.325], [-6.042, 5.789, 7.78], [-4.031, 2.353, 7.781], [-2.004, 5.763, 7.8], [-8.025, 2.304, 7.797], [-4.022, 0.024, 8.519], [-8.035, 6.939, 8.65], [-6.043, 3.49, 8.652], [-2.002, 3.436, 8.669], [-3.949, 0.018, 10.941], [-7.94, 6.902, 11.122], [-6.078, 3.532, 11.132], [-2.005, 3.393, 11.161], [-3.943, 4.705, 11.845], [-5.898, 1.18, 11.944], [-1.96, 1.007, 12.01], [-0.147, 4.639, 12.181], [-5.663, 5.762, 13.681], [-2.12, 0.398, 13.821], [-6.033, 3.812, 14.026], [-2.721, 5.264, 14.398], [-6.65, 1.927, 14.502], [-7.232, 6.701, 14.642], [-3.192, 3.21, 14.695], [-3.569, 1.237, 15.067], [-7.731, 4.567, 15.108], [-0.321, 2.516, 15.32], [-4.299, 6.034, 15.33], [-0.908, 0.389, 15.659], [-4.898, 3.941, 15.811], [-5.462, 1.846, 16.121], [-1.526, 5.361, 16.118], [-1.94, 3.292, 16.436], [-5.975, 6.698, 16.449], [-2.606, 1.198, 16.823], [-6.661, 4.65, 16.889], [-3.725, 3.816, 17.603], [-7.752, 0.374, 17.552], [-0.432, 5.287, 17.993], [-4.443, 1.772, 18.026], [-4.974, 6.645, 18.346], [-0.952, 3.185, 18.354], [-5.498, 4.504, 18.682], [-1.483, 1.03, 18.653], [-2.069, 6.016, 19.043], [-6.074, 2.526, 19.054], [-2.654, 4.049, 19.425], [-6.683, 0.559, 19.419], [-3.193, 1.885, 19.737], [-7.218, 5.362, 19.737], [-7.721, 3.259, 20.073], [-3.714, 6.737, 20.079], [-4.423, 4.689, 20.51], [-0.413, 1.215, 20.5], [-1.504, 3.869, 21.204], [-5.515, 0.39, 21.213], [-6.232, 5.294, 21.639], [-2.212, 1.816, 21.633], [-2.736, 6.667, 21.975], [-6.739, 3.188, 21.979], [-3.276, 4.493, 22.288], [-7.276, 1.03, 22.292], [-7.883, 6.017, 22.655], [-3.861, 2.527, 22.664], [-0.433, 4.038, 23.032], [-4.449, 0.561, 23.061], [-0.954, 1.903, 23.369], [-4.978, 5.364, 23.36], [-5.497, 3.265, 23.72], [-1.487, 6.78, 23.684], [-2.203, 4.74, 24.108], [-6.204, 1.23, 24.156]]}, "structure_relaxed_in_r2scan": {"lattice_angstrom": [[0.0, 6.951, 0.0], [-8.027, 0.0, 0.0], [-1.898, 1.643, 41.7]], "species": ["N", "N", "Nb", "Nb", "N", "N", "Nb", "Nb", "N", "N", "Nb", "Nb", "N", "N", "Nb", "Nb", "N", "N", "Nb", "Ge", "Ge", "Ge", "Ge", "Ge", "Ge", "Ge", "Ge", "Ge", "Ge", "Ge", "Ge", "Ge", "Ge", "Ge", "Ge", "Ge", "Ge", "Ge", "Ge", "Ge", "Ge", "Ge", "Ge", "Ge", "Ge", "Ge", "Ge", "Ge", "Ge", "Ge", "Ge", "Ge", "Ge", "Ge", "Ge", "Ge", "Ge", "Ge", "Ge", "Ge", "Ge", "Ge", "Ge", "Ge", "Ge", "Ge", "Ge", "Ge", "Ge", "Ge", "Ge", "Ge", "Ge", "Ge", "Ge", "Ge", "Ge", "Ge", "Ge", "Ge", "Ge", "Ge", "Ge", "Nb", "N", "N", "Nb", "Nb", "N", "N", "Nb", "Nb", "N", "N", "Nb", "Nb", "N", "N", "Nb", "Nb", "N", "N", "N", "N", "Nb", "Nb", "N", "N", "Nb", "Nb", "N", "N", "Nb", "Nb", "N", "N", "Nb", "Nb", "N", "N", "N", "N", "Nb", "Nb", "N", "N", "Nb", "Nb", "N", "N", "Nb", "Nb", "N", "N", "Nb", "Nb", "N", "N"], "cartesian_positions_angstrom": [[-5.404, 2.23, -16.872], [-1.423, 5.688, -16.84], [-6.158, 0.229, -16.429], [-2.095, 3.61, -16.398], [-2.479, 1.531, -16.107], [-6.555, 5.068, -16.114], [-7.128, 2.928, -15.75], [-3.072, 6.531, -15.663], [-7.793, 0.868, -15.397], [-3.69, 4.407, -15.333], [-4.268, 2.363, -15.063], [-0.437, 5.666, -15.02], [-0.832, 3.74, -14.634], [-4.826, 0.221, -14.692], [-5.412, 4.957, -14.492], [-1.258, 1.711, -14.363], [-6.011, 3.106, -13.996], [-1.902, 6.531, -13.823], [-6.417, 1.139, -13.666], [-3.892, 2.305, -12.155], [-2.058, 5.955, -11.995], [-6.144, 5.784, -11.924], [-0.066, 2.274, -11.826], [-2.035, 3.55, -11.142], [-5.969, 3.409, -11.124], [-4.107, 0.041, -11.105], [-0.062, 6.945, -10.927], [-2.012, 3.524, -8.646], [-5.994, 3.48, -8.641], [-4.02, 6.968, -8.63], [-8.027, 6.941, -8.505], [-2.02, 1.186, -7.799], [-4.01, 4.652, -7.79], [-8.014, 4.607, -7.78], [-6.009, 1.172, -7.78], [-6.02, 1.158, -5.325], [0.0, 4.634, -5.325], [-2.007, 1.158, -5.325], [-4.013, 4.634, -5.325], [-4.013, 2.317, -4.506], [-6.02, 5.793, -4.506], [0.0, 2.317, -4.506], [-2.007, 5.793, -4.506], [-4.013, 2.317, -2.048], [-6.02, 5.793, -2.048], [0.0, 2.317, -2.048], [-2.007, 5.793, -2.048], [-2.007, 3.476, -1.229], [-4.013, 6.951, -1.229], [-6.02, 3.476, -1.229], [0.0, 6.951, -1.229], [-2.007, 3.476, 1.229], [-4.013, 6.951, 1.229], [-6.02, 3.476, 1.229], [0.0, 6.951, 1.229], [0.0, 4.634, 2.048], [-2.007, 1.158, 2.048], [-4.013, 4.634, 2.048], [-6.02, 1.158, 2.048], [0.0, 4.634, 4.506], [-2.007, 1.158, 4.506], [-4.013, 4.634, 4.506], [-6.02, 1.158, 4.506], [-6.02, 5.793, 5.325], [0.0, 2.317, 5.325], [-2.007, 5.793, 5.325], [-4.013, 2.317, 5.325], [-6.032, 5.776, 7.78], [-4.027, 2.341, 7.78], [-1.994, 5.762, 7.799], [-8.03, 2.296, 7.79], [-4.014, 0.007, 8.508], [-8.021, 6.931, 8.632], [-6.046, 3.468, 8.644], [-2.002, 3.423, 8.647], [-3.954, -0.001, 10.93], [-7.935, 6.902, 11.108], [-6.073, 3.534, 11.128], [-1.98, 3.393, 11.143], [-3.947, 4.669, 11.829], [-5.898, 1.159, 11.929], [-1.958, 0.988, 11.999], [-0.124, 4.639, 12.159], [-5.626, 5.799, 13.669], [-2.114, 0.409, 13.826], [-6.034, 3.832, 13.998], [-2.762, 5.23, 14.365], [-6.634, 1.982, 14.496], [-7.216, 6.718, 14.697], [-3.186, 3.2, 14.637], [-3.58, 1.273, 15.023], [-7.774, 4.577, 15.068], [-0.328, 2.533, 15.336], [-4.251, 6.073, 15.402], [-0.947, 0.406, 15.666], [-4.916, 4.012, 15.753], [-5.489, 1.872, 16.116], [-1.537, 5.407, 16.109], [-1.923, 3.329, 16.4], [-5.885, 6.711, 16.435], [-2.594, 1.25, 16.843], [-6.64, 4.708, 16.875], [-3.715, 3.821, 17.576], [-7.754, 0.352, 17.547], [-0.421, 5.306, 17.941], [-4.452, 1.804, 17.993], [-4.944, 6.665, 18.336], [-0.922, 3.197, 18.316], [-5.471, 4.544, 18.686], [-1.479, 1.077, 18.625], [-2.057, 6.018, 19.02], [-6.061, 2.528, 19.045], [-2.648, 4.018, 19.439], [-6.684, 0.529, 19.475], [-3.193, 1.916, 19.744], [-7.232, 5.391, 19.725], [-7.654, 3.282, 20.068], [-3.675, 6.754, 20.024], [-4.422, 4.714, 20.504], [-0.432, 1.251, 20.467], [-1.494, 3.866, 21.198], [-5.483, 0.377, 21.236], [-6.288, 5.298, 21.634], [-2.24, 1.826, 21.679], [-2.723, 6.664, 21.959], [-6.71, 3.19, 21.979], [-3.267, 4.561, 22.266], [-7.257, 1.101, 22.228], [-7.881, 6.052, 22.658], [-3.859, 2.562, 22.683], [-0.447, 4.034, 23.015], [-4.436, 0.553, 23.078], [-0.972, 1.914, 23.368], [-4.994, 5.383, 23.386], [-5.494, 3.274, 23.766], [-1.463, 6.776, 23.709], [-2.2, 4.759, 24.128], [-6.188, 1.278, 24.157]]}}, {"contact_face": "(110)", "contact_strains_percent": [2.6, -2.0], "area_angstrom2": 83.7, "formula": "Ge96N56Nb46", "electron_barrier_eV": 0.56, "hole_barrier_eV": 0.09, "interface_energy_J_per_m2": 1.8, "k_mesh": [4, 4, 1], "largest_force_eV_per_angstrom": 0.091, "relaxation_settled": true, "thickest_mixed_layer_angstrom": 0.0, "contact_atoms": 102, "contact_atoms_over_3.6_angstrom_from_the_semiconductors": 74, "structure_from_the_learned_potential": {"lattice_angstrom": [[-8.027, 0.0, 0.0], [2.007, -10.427, 0.0], [3.912, -0.271, 40.627]], "species": ["Nb", "Nb", "Nb", "Nb", "N", "N", "N", "N", "Nb", "Nb", "Nb", "Nb", "N", "N", "N", "N", "Nb", "Nb", "Nb", "N", "Nb", "N", "N", "N", "Nb", "N", "Nb", "Nb", "N", "N", "N", "Ge", "Ge", "Ge", "Ge", "Ge", "Ge", "Ge", "Ge", "Ge", "Ge", "Ge", "Ge", "Ge", "Ge", "Ge", "Ge", "Ge", "Ge", "Ge", "Ge", "Ge", "Ge", "Ge", "Ge", "Ge", "Ge", "Ge", "Ge", "Ge", "Ge", "Ge", "Ge", "Ge", "Ge", "Ge", "Ge", "Ge", "Ge", "Ge", "Ge", "Ge", "Ge", "Ge", "Ge", "Ge", "Ge", "Ge", "Ge", "Ge", "Ge", "Ge", "Ge", "Ge", "Ge", "Ge", "Ge", "Ge", "Ge", "Ge", "Ge", "Ge", "Ge", "Ge", "Ge", "Ge", "Ge", "Ge", "Ge", "Ge", "Ge", "Ge", "Ge", "Ge", "Ge", "Ge", "Ge", "Ge", "Ge", "Ge", "Ge", "Ge", "Ge", "Ge", "Ge", "Ge", "Ge", "Ge", "Ge", "Ge", "Ge", "Ge", "Ge", "Ge", "Ge", "Ge", "Ge", "N", "N", "N", "Nb", "Nb", "N", "Nb", "N", "N", "N", "Nb", "N", "Nb", "Nb", "Nb", "N", "N", "N", "N", "Nb", "Nb", "Nb", "Nb", "N", "N", "N", "N", "Nb", "Nb", "Nb", "Nb", "N", "N", "N", "N", "Nb", "Nb", "Nb", "Nb", "N", "N", "N", "N", "Nb", "Nb", "Nb", "Nb", "N", "N", "N", "N", "N", "N", "N", "N", "Nb", "Nb", "Nb", "Nb", "N", "N", "N", "N", "Nb", "Nb", "Nb", "Nb", "N", "N", "N", "N"], "cartesian_positions_angstrom": [[-2.78, -7.28, -17.056], [0.787, -4.701, -16.963], [1.854, -9.883, -16.953], [-3.731, -2.118, -16.935], [-4.514, -8.523, -16.946], [-0.995, -5.994, -16.938], [-1.944, -0.792, -16.867], [-5.522, -3.353, -16.804], [-3.374, -10.196, -15.996], [0.209, -7.637, -16.006], [-0.92, -2.534, -15.9], [-4.309, -4.939, -15.883], [-6.142, -6.242, -15.892], [-2.65, -3.65, -15.845], [-1.611, -8.878, -15.89], [-7.142, -1.098, -15.751], [-1.53, -5.266, -15.185], [-2.533, -0.177, -15.108], [-5.075, -7.902, -15.082], [-4.24, -1.319, -14.978], [-5.779, -2.588, -14.923], [1.2, -9.168, -14.956], [0.221, -3.964, -14.924], [-3.306, -6.528, -14.933], [-2.261, -7.981, -14.168], [-0.506, -6.801, -14.104], [-6.94, -5.496, -14.076], [-7.576, -0.041, -14.059], [-3.858, -9.314, -14.019], [-1.382, -1.332, -13.912], [-5.033, -4.295, -13.884], [-6.072, -1.312, -12.081], [-5.972, -7.914, -12.097], [-4.278, -4.543, -12.085], [-1.889, -1.219, -12.049], [-0.064, -4.703, -11.771], [-1.902, -8.143, -11.618], [-4.035, -0.12, -11.222], [-2.122, -3.518, -11.215], [-5.978, -10.325, -11.162], [-3.98, -6.891, -11.119], [-6.166, -3.464, -10.915], [0.088, -6.974, -10.888], [-3.994, -0.058, -8.72], [-2.057, -3.477, -8.707], [-5.993, -10.396, -8.67], [-3.998, -6.907, -8.649], [-6.03, -3.462, -8.513], [0.047, -6.971, -8.49], [-3.964, -9.253, -7.832], [-0.043, -2.303, -7.814], [-0.004, -9.309, -7.792], [-1.989, -5.78, -7.791], [-4.012, -2.316, -7.767], [-5.99, -5.786, -7.744], [0.0, -2.317, -5.325], [0.0, -9.268, -5.325], [-4.013, -2.317, -5.325], [-4.013, -9.268, -5.325], [-6.02, -5.793, -5.325], [-2.007, -5.793, -5.325], [-6.02, -1.158, -4.506], [-6.02, -8.11, -4.506], [-2.007, -1.158, -4.506], [-2.007, -8.11, -4.506], [-4.013, -4.634, -4.506], [0.0, -4.634, -4.506], [-6.02, -1.158, -2.048], [-6.02, -8.11, -2.048], [-2.007, -1.158, -2.048], [-2.007, -8.11, -2.048], [-4.013, -4.634, -2.048], [0.0, -4.634, -2.048], [-4.013, 0.0, -1.229], [-4.013, -6.951, -1.229], [0.0, 0.0, -1.229], [0.0, -6.951, -1.229], [-2.007, -3.476, -1.229], [-6.02, -3.476, -1.229], [-4.013, 0.0, 1.229], [-4.013, -6.951, 1.229], [0.0, 0.0, 1.229], [0.0, -6.951, 1.229], [-2.007, -3.476, 1.229], [-6.02, -3.476, 1.229], [0.0, -9.268, 2.048], [-2.007, -5.793, 2.048], [-4.013, -9.268, 2.048], [-6.02, -5.793, 2.048], [0.0, -2.317, 2.048], [-4.013, -2.317, 2.048], [0.0, -9.268, 4.506], [-2.007, -5.793, 4.506], [-4.013, -9.268, 4.506], [-6.02, -5.793, 4.506], [0.0, -2.317, 4.506], [-4.013, -2.317, 4.506], [-6.02, -8.11, 5.325], [0.0, -4.634, 5.325], [-2.007, -8.11, 5.325], [-4.013, -4.634, 5.325], [-6.02, -1.158, 5.325], [-2.007, -1.158, 5.325], [-4.043, -4.642, 7.744], [-6.025, -8.11, 7.766], [-0.016, -4.647, 7.791], [-2.003, -1.117, 7.792], [-1.964, -8.122, 7.813], [-6.068, -1.175, 7.831], [-2.052, -3.455, 8.489], [-4.007, -6.968, 8.509], [-6.034, -3.521, 8.65], [-4.041, -0.028, 8.667], [0.048, -6.949, 8.711], [-6.039, -10.369, 8.714], [-2.085, -3.448, 10.888], [-3.871, -6.974, 10.91], [-6.042, -3.538, 11.118], [-4.052, -0.098, 11.161], [0.107, -6.905, 11.221], [-5.996, -10.302, 11.215], [-0.093, -2.281, 11.615], [-1.957, -5.722, 11.763], [-0.116, -9.208, 12.05], [-5.755, -5.892, 12.085], [-4.051, -2.508, 12.097], [-3.962, -9.121, 12.087], [-4.996, -6.156, 13.882], [-0.621, -9.111, 13.914], [-6.176, -1.14, 14.012], [-2.454, -10.42, 14.057], [-3.093, -4.968, 14.083], [-1.498, -3.661, 14.103], [0.259, -2.472, 14.169], [-2.217, -6.493, 14.919], [-6.721, -3.928, 14.937], [-3.195, -1.283, 14.964], [-4.242, -7.862, 14.923], [-5.787, -9.132, 14.978], [-4.954, -2.548, 15.086], [0.535, -10.275, 15.106], [-0.469, -5.187, 15.193], [-2.881, -9.36, 15.752], [-0.387, -1.576, 15.89], [0.653, -6.808, 15.844], [-3.886, -4.208, 15.896], [-5.717, -5.518, 15.882], [-1.079, -7.93, 15.889], [-2.204, -2.822, 16.002], [-6.649, -0.258, 15.988], [-4.5, -7.098, 16.811], [-0.05, -9.66, 16.865], [-1.001, -4.46, 16.946], [-5.511, -1.929, 16.947], [-6.284, -8.336, 16.939], [-2.779, -5.754, 16.963], [-3.844, -0.574, 16.961], [-7.244, -3.176, 17.055], [-2.71, -2.069, 17.92], [-5.204, -9.895, 17.896], [-1.675, -7.302, 17.84], [-6.199, -4.72, 17.888], [-6.117, -1.011, 18.777], [-0.59, -8.808, 18.755], [-5.113, -6.24, 18.736], [-1.626, -3.63, 18.802], [-3.338, -4.985, 18.918], [0.182, -2.372, 18.933], [-2.312, -10.191, 18.908], [1.188, -7.574, 18.902], [-3.17, -1.395, 19.796], [-5.678, -9.222, 19.769], [-2.169, -6.627, 19.749], [-6.67, -4.0, 19.792], [-5.025, -2.568, 19.854], [-1.516, 0.041, 19.84], [-4.016, -7.792, 19.814], [-0.525, -5.159, 19.874], [-2.1, -2.932, 20.82], [-6.605, -0.34, 20.792], [-1.088, -8.156, 20.777], [-5.589, -5.566, 20.759], [-3.941, -4.1, 20.876], [-0.433, -1.503, 20.86], [-2.941, -9.33, 20.832], [0.56, -6.726, 20.836], [-3.804, -0.534, 21.72], [-6.293, -8.355, 21.695], [-2.773, -5.743, 21.708], [-7.303, -3.152, 21.725], [-1.004, -4.49, 21.89], [-5.524, -1.921, 21.869], [0.003, -9.717, 21.849], [-4.485, -7.096, 21.827], [-0.908, -0.839, 22.731], [-3.401, -8.667, 22.708], [0.085, -6.014, 22.742], [-4.437, -3.434, 22.786]]}, "structure_relaxed_in_r2scan": {"lattice_angstrom": [[-8.027, 0.0, 0.0], [2.007, -10.427, 0.0], [4.024, -0.254, 40.564]], "species": ["Nb", "Nb", "Nb", "Nb", "N", "N", "N", "N", "Nb", "Nb", "Nb", "Nb", "N", "N", "N", "N", "Nb", "Nb", "Nb", "N", "Nb", "N", "N", "N", "Nb", "N", "Nb", "Nb", "N", "N", "N", "Ge", "Ge", "Ge", "Ge", "Ge", "Ge", "Ge", "Ge", "Ge", "Ge", "Ge", "Ge", "Ge", "Ge", "Ge", "Ge", "Ge", "Ge", "Ge", "Ge", "Ge", "Ge", "Ge", "Ge", "Ge", "Ge", "Ge", "Ge", "Ge", "Ge", "Ge", "Ge", "Ge", "Ge", "Ge", "Ge", "Ge", "Ge", "Ge", "Ge", "Ge", "Ge", "Ge", "Ge", "Ge", "Ge", "Ge", "Ge", "Ge", "Ge", "Ge", "Ge", "Ge", "Ge", "Ge", "Ge", "Ge", "Ge", "Ge", "Ge", "Ge", "Ge", "Ge", "Ge", "Ge", "Ge", "Ge", "Ge", "Ge", "Ge", "Ge", "Ge", "Ge", "Ge", "Ge", "Ge", "Ge", "Ge", "Ge", "Ge", "Ge", "Ge", "Ge", "Ge", "Ge", "Ge", "Ge", "Ge", "Ge", "Ge", "Ge", "Ge", "Ge", "Ge", "Ge", "Ge", "N", "N", "N", "Nb", "Nb", "N", "Nb", "N", "N", "N", "Nb", "N", "Nb", "Nb", "Nb", "N", "N", "N", "N", "Nb", "Nb", "Nb", "Nb", "N", "N", "N", "N", "Nb", "Nb", "Nb", "Nb", "N", "N", "N", "N", "Nb", "Nb", "Nb", "Nb", "N", "N", "N", "N", "Nb", "Nb", "Nb", "Nb", "N", "N", "N", "N", "N", "N", "N", "N", "Nb", "Nb", "Nb", "Nb", "N", "N", "N", "N", "Nb", "Nb", "Nb", "Nb", "N", "N", "N", "N"], "cartesian_positions_angstrom": [[-2.941, -7.34, -17.06], [0.674, -4.696, -16.905], [1.82, -9.807, -16.919], [-3.854, -2.045, -16.909], [-4.585, -8.52, -16.892], [-1.082, -6.037, -16.879], [-1.999, -0.795, -16.833], [-5.578, -3.387, -16.774], [-3.4, -10.202, -16.013], [0.183, -7.599, -15.916], [-0.953, -2.546, -15.913], [-4.418, -4.971, -15.859], [-6.17, -6.178, -16.016], [-2.735, -3.622, -15.891], [-1.684, -8.849, -15.877], [-7.211, -1.026, -15.68], [-1.57, -5.174, -15.182], [-2.648, -0.17, -15.098], [-5.276, -7.774, -14.93], [-4.3, -1.31, -14.87], [-5.858, -2.509, -14.879], [1.079, -9.158, -14.917], [0.192, -3.902, -14.908], [-3.385, -6.486, -14.918], [-2.307, -7.907, -14.161], [-0.65, -6.742, -14.019], [-7.02, -5.544, -14.035], [-7.679, 0.055, -13.936], [-3.96, -9.295, -14.08], [-1.452, -1.297, -13.909], [-5.089, -4.25, -13.884], [-6.082, -1.318, -12.083], [-6.03, -7.928, -12.1], [-4.348, -4.516, -12.084], [-1.912, -1.252, -12.042], [-0.062, -4.694, -11.758], [-1.993, -8.178, -11.615], [-4.064, -0.148, -11.188], [-2.142, -3.554, -11.215], [-6.008, -10.349, -11.134], [-4.054, -6.881, -11.114], [-6.208, -3.442, -10.882], [0.013, -6.991, -10.914], [-4.002, -0.071, -8.686], [-2.069, -3.498, -8.695], [-5.999, -10.407, -8.63], [-4.022, -6.907, -8.637], [-6.028, -3.467, -8.488], [0.031, -6.978, -8.508], [-3.972, -9.254, -7.836], [-0.054, -2.32, -7.817], [-0.017, -9.306, -7.796], [-2.004, -5.794, -7.796], [-4.009, -2.327, -7.754], [-6.01, -5.796, -7.742], [0.0, -2.317, -5.325], [0.0, -9.268, -5.325], [-4.013, -2.317, -5.325], [-4.013, -9.268, -5.325], [-6.02, -5.793, -5.325], [-2.007, -5.793, -5.325], [-6.02, -1.158, -4.506], [-6.02, -8.11, -4.506], [-2.007, -1.158, -4.506], [-2.007, -8.11, -4.506], [-4.013, -4.634, -4.506], [0.0, -4.634, -4.506], [-6.02, -1.158, -2.048], [-6.02, -8.11, -2.048], [-2.007, -1.158, -2.048], [-2.007, -8.11, -2.048], [-4.013, -4.634, -2.048], [0.0, -4.634, -2.048], [-4.013, 0.0, -1.229], [-4.013, -6.951, -1.229], [0.0, 0.0, -1.229], [0.0, -6.951, -1.229], [-2.007, -3.476, -1.229], [-6.02, -3.476, -1.229], [-4.013, 0.0, 1.229], [-4.013, -6.951, 1.229], [0.0, 0.0, 1.229], [0.0, -6.951, 1.229], [-2.007, -3.476, 1.229], [-6.02, -3.476, 1.229], [0.0, -9.268, 2.048], [-2.007, -5.793, 2.048], [-4.013, -9.268, 2.048], [-6.02, -5.793, 2.048], [0.0, -2.317, 2.048], [-4.013, -2.317, 2.048], [0.0, -9.268, 4.506], [-2.007, -5.793, 4.506], [-4.013, -9.268, 4.506], [-6.02, -5.793, 4.506], [0.0, -2.317, 4.506], [-4.013, -2.317, 4.506], [-6.02, -8.11, 5.325], [0.0, -4.634, 5.325], [-2.007, -8.11, 5.325], [-4.013, -4.634, 5.325], [-6.02, -1.158, 5.325], [-2.007, -1.158, 5.325], [-4.026, -4.627, 7.741], [-6.027, -8.097, 7.754], [-0.005, -4.629, 7.795], [-1.993, -1.118, 7.796], [-1.956, -8.105, 7.816], [-6.064, -1.17, 7.835], [-2.041, -3.446, 8.508], [-4.008, -6.956, 8.488], [-6.014, -3.516, 8.636], [-4.038, -0.017, 8.63], [0.058, -6.925, 8.694], [-6.034, -10.352, 8.685], [-2.025, -3.43, 10.914], [-3.83, -6.977, 10.884], [-5.983, -3.54, 11.112], [-4.03, -0.072, 11.133], [0.132, -6.866, 11.213], [-5.974, -10.274, 11.187], [-0.018, -2.244, 11.612], [-1.948, -5.726, 11.759], [-0.1, -9.168, 12.039], [-5.692, -5.902, 12.082], [-4.009, -2.491, 12.099], [-3.958, -9.102, 12.08], [-4.953, -6.168, 13.882], [-0.563, -9.121, 13.905], [-6.082, -1.122, 14.077], [-2.363, -10.472, 13.934], [-3.022, -4.872, 14.033], [-1.366, -3.673, 14.017], [0.292, -2.51, 14.159], [-2.208, -6.515, 14.906], [-6.658, -3.931, 14.915], [-3.094, -1.258, 14.916], [-4.183, -7.908, 14.877], [-5.742, -9.106, 14.868], [-4.766, -2.642, 14.927], [0.632, -10.246, 15.096], [-0.446, -5.242, 15.18], [-2.831, -9.391, 15.678], [-0.332, -1.567, 15.874], [0.718, -6.795, 15.888], [-3.873, -4.238, 16.013], [-5.625, -5.447, 15.855], [-1.064, -7.87, 15.912], [-2.198, -2.817, 15.914], [-6.642, -0.214, 16.009], [-4.465, -7.029, 16.771], [-0.016, -9.621, 16.831], [-0.934, -4.38, 16.876], [-5.458, -1.896, 16.89], [-6.189, -8.371, 16.906], [-2.692, -5.72, 16.902], [-3.837, -0.609, 16.917], [-7.101, -3.077, 17.057], [-2.648, -2.07, 17.861], [-5.146, -9.86, 17.876], [-1.643, -7.285, 17.81], [-6.125, -4.683, 17.864], [-6.083, -0.959, 18.761], [-0.523, -8.8, 18.704], [-5.042, -6.199, 18.748], [-1.648, -3.69, 18.766], [-3.318, -4.961, 18.88], [0.236, -2.358, 18.886], [-2.261, -10.159, 18.855], [1.241, -7.553, 18.85], [-3.114, -1.369, 19.733], [-5.702, -9.213, 19.79], [-2.071, -6.584, 19.738], [-6.582, -3.968, 19.794], [-4.966, -2.495, 19.827], [-1.487, 0.028, 19.76], [-3.971, -7.765, 19.811], [-0.434, -5.106, 19.782], [-2.047, -2.905, 20.75], [-6.54, -0.272, 20.802], [-1.054, -8.175, 20.734], [-5.584, -5.563, 20.779], [-3.947, -4.086, 20.822], [-0.316, -1.456, 20.77], [-2.908, -9.303, 20.828], [0.562, -6.702, 20.767], [-3.758, -0.512, 21.706], [-6.255, -8.312, 21.675], [-2.702, -5.71, 21.682], [-7.261, -3.116, 21.711], [-0.978, -4.47, 21.813], [-5.494, -1.87, 21.858], [0.063, -9.71, 21.8], [-4.371, -6.98, 21.796], [-0.873, -0.81, 22.684], [-3.37, -8.6, 22.7], [0.106, -5.986, 22.697], [-4.376, -3.385, 22.751]]}}, {"contact_face": "(110)", "contact_strains_percent": [2.6, -2.0], "area_angstrom2": 83.7, "formula": "Ge96N56Nb46", "electron_barrier_eV": 0.56, "hole_barrier_eV": 0.09, "interface_energy_J_per_m2": 1.82, "k_mesh": [4, 4, 1], "largest_force_eV_per_angstrom": 0.115, "relaxation_settled": true, "thickest_mixed_layer_angstrom": 0.0, "contact_atoms": 102, "contact_atoms_over_3.6_angstrom_from_the_semiconductors": 74, "structure_from_the_learned_potential": {"lattice_angstrom": [[-8.027, 0.0, 0.0], [2.007, -10.427, 0.0], [0.538, -2.071, 40.62]], "species": ["Nb", "Nb", "Nb", "Nb", "N", "N", "N", "N", "Nb", "Nb", "Nb", "Nb", "N", "N", "N", "N", "Nb", "Nb", "Nb", "N", "Nb", "N", "N", "N", "Nb", "Nb", "N", "N", "Nb", "N", "N", "Ge", "Ge", "Ge", "Ge", "Ge", "Ge", "Ge", "Ge", "Ge", "Ge", "Ge", "Ge", "Ge", "Ge", "Ge", "Ge", "Ge", "Ge", "Ge", "Ge", "Ge", "Ge", "Ge", "Ge", "Ge", "Ge", "Ge", "Ge", "Ge", "Ge", "Ge", "Ge", "Ge", "Ge", "Ge", "Ge", "Ge", "Ge", "Ge", "Ge", "Ge", "Ge", "Ge", "Ge", "Ge", "Ge", "Ge", "Ge", "Ge", "Ge", "Ge", "Ge", "Ge", "Ge", "Ge", "Ge", "Ge", "Ge", "Ge", "Ge", "Ge", "Ge", "Ge", "Ge", "Ge", "Ge", "Ge", "Ge", "Ge", "Ge", "Ge", "Ge", "Ge", "Ge", "Ge", "Ge", "Ge", "Ge", "Ge", "Ge", "Ge", "Ge", "Ge", "Ge", "Ge", "Ge", "Ge", "Ge", "Ge", "Ge", "Ge", "Ge", "Ge", "Ge", "Ge", "Ge", "N", "N", "Nb", "N", "N", "Nb", "Nb", "N", "N", "N", "Nb", "N", "Nb", "Nb", "Nb", "N", "N", "N", "N", "Nb", "Nb", "Nb", "Nb", "N", "N", "N", "N", "Nb", "Nb", "Nb", "Nb", "N", "N", "N", "N", "Nb", "Nb", "Nb", "Nb", "N", "N", "N", "N", "Nb", "Nb", "Nb", "Nb", "N", "N", "N", "N", "N", "N", "N", "N", "Nb", "Nb", "Nb", "Nb", "N", "N", "N", "N", "Nb", "Nb", "Nb", "Nb", "N", "N", "N", "N"], "cartesian_positions_angstrom": [[-1.441, -1.985, -17.034], [-4.074, -9.829, -16.96], [-4.992, -4.563, -16.962], [-0.5, -7.146, -16.933], [-7.732, -0.755, -16.94], [-3.223, -3.274, -16.911], [-2.288, -8.47, -16.862], [-6.735, -5.904, -16.795], [1.139, -9.497, -16.02], [-4.428, -1.642, -15.976], [-3.311, -6.729, -15.88], [0.055, -4.334, -15.875], [-2.619, -0.381, -15.892], [-1.59, -5.615, -15.824], [-6.099, -3.056, -15.852], [-5.119, -8.171, -15.781], [-2.724, -3.996, -15.138], [-1.704, -9.094, -15.111], [-7.164, -1.378, -15.061], [0.012, -7.951, -14.97], [-6.48, -6.67, -14.938], [-5.421, -0.102, -14.963], [-4.478, -5.295, -14.938], [-0.923, -2.739, -14.913], [-1.982, -1.294, -14.164], [-4.662, -9.208, -14.113], [1.643, -10.362, -14.09], [-3.725, -2.432, -14.02], [-5.31, -3.746, -13.998], [0.823, -4.996, -13.895], [-2.848, -7.957, -13.86], [-6.208, -1.323, -12.096], [0.158, -4.748, -12.075], [-2.234, -8.059, -12.024], [-5.962, -8.017, -12.008], [-3.9, -4.65, -11.86], [-2.032, -1.056, -11.593], [-0.061, -7.043, -11.222], [-4.217, -0.035, -11.206], [-1.889, -3.468, -11.135], [-5.97, -3.528, -11.014], [-5.988, -10.355, -11.001], [-4.08, -6.879, -10.926], [-0.028, -6.986, -8.713], [-4.072, 0.01, -8.707], [-1.932, -3.498, -8.662], [-5.996, -10.39, -8.571], [-5.999, -3.483, -8.567], [-4.003, -6.947, -8.518], [-3.959, -2.312, -7.824], [-0.034, -9.288, -7.815], [-6.054, -5.819, -7.791], [0.021, -2.294, -7.78], [-1.976, -5.793, -7.778], [-4.006, -9.264, -7.744], [0.0, -2.317, -5.325], [0.0, -9.268, -5.325], [-4.013, -2.317, -5.325], [-4.013, -9.268, -5.325], [-6.02, -5.793, -5.325], [-2.007, -5.793, -5.325], [-6.02, -1.158, -4.506], [-6.02, -8.11, -4.506], [-2.007, -1.158, -4.506], [-2.007, -8.11, -4.506], [-4.013, -4.634, -4.506], [0.0, -4.634, -4.506], [-6.02, -1.158, -2.048], [-6.02, -8.11, -2.048], [-2.007, -1.158, -2.048], [-2.007, -8.11, -2.048], [-4.013, -4.634, -2.048], [0.0, -4.634, -2.048], [-4.013, 0.0, -1.229], [-4.013, -6.951, -1.229], [0.0, 0.0, -1.229], [0.0, -6.951, -1.229], [-2.007, -3.476, -1.229], [-6.02, -3.476, -1.229], [-4.013, 0.0, 1.229], [-4.013, -6.951, 1.229], [0.0, 0.0, 1.229], [0.0, -6.951, 1.229], [-2.007, -3.476, 1.229], [-6.02, -3.476, 1.229], [0.0, -9.268, 2.048], [-2.007, -5.793, 2.048], [-4.013, -9.268, 2.048], [-6.02, -5.793, 2.048], [0.0, -2.317, 2.048], [-4.013, -2.317, 2.048], [0.0, -9.268, 4.506], [-2.007, -5.793, 4.506], [-4.013, -9.268, 4.506], [-6.02, -5.793, 4.506], [0.0, -2.317, 4.506], [-4.013, -2.317, 4.506], [-6.02, -8.11, 5.325], [0.0, -4.634, 5.325], [-2.007, -8.11, 5.325], [-4.013, -4.634, 5.325], [-6.02, -1.158, 5.325], [-2.007, -1.158, 5.325], [-6.026, -1.164, 7.744], [-0.029, -4.634, 7.778], [-2.028, -8.134, 7.78], [-3.982, -4.606, 7.79], [-1.973, -1.142, 7.815], [-6.074, -8.112, 7.822], [-6.031, -3.48, 8.521], [-4.033, -6.942, 8.563], [-4.036, -0.037, 8.573], [-0.076, -6.928, 8.661], [-7.968, -0.01, 8.698], [-1.98, -3.446, 8.713], [-5.948, -3.549, 10.929], [-4.04, -0.068, 11.004], [-4.054, -6.908, 11.011], [-0.114, -6.957, 11.135], [-5.82, -10.396, 11.195], [-1.947, -3.384, 11.221], [0.03, -9.368, 11.599], [-6.123, -5.783, 11.852], [-4.069, -2.406, 12.012], [0.227, -2.368, 12.017], [-2.164, -5.678, 12.081], [-3.831, -9.113, 12.103], [-7.198, -2.456, 13.854], [-2.838, -5.429, 13.902], [-4.741, -6.675, 14.01], [-6.316, -7.997, 14.03], [-3.659, -0.07, 14.104], [-5.383, -1.228, 14.124], [-0.024, -9.138, 14.175], [-1.088, -7.695, 14.923], [-5.563, -5.129, 14.94], [-4.616, -10.324, 14.972], [-3.551, -3.762, 14.944], [-2.023, -2.476, 14.987], [-2.868, -9.061, 15.088], [-0.299, -1.33, 15.12], [0.711, -6.434, 15.15], [-4.915, -2.265, 15.785], [-3.937, -7.378, 15.853], [-0.422, -4.82, 15.841], [0.608, -10.053, 15.905], [-2.07, -6.105, 15.894], [-6.724, -3.707, 15.909], [-5.614, -8.788, 15.996], [-3.147, -0.929, 16.034], [-3.3, -4.524, 16.805], [0.281, -1.96, 16.875], [1.209, -7.151, 16.928], [-2.311, -9.673, 16.957], [-1.506, -3.282, 16.945], [-5.038, -5.874, 16.968], [-5.968, -0.606, 16.971], [-0.567, -8.45, 17.044], [-5.1, -9.544, 17.919], [-2.594, -1.733, 17.913], [-6.135, -4.327, 17.839], [-1.609, -6.901, 17.88], [-3.697, -0.172, 18.786], [-7.221, -2.812, 18.763], [-2.694, -5.376, 18.738], [-6.176, -7.973, 18.792], [-4.466, -6.63, 18.921], [0.035, -9.232, 18.931], [-5.499, -1.419, 18.918], [-0.969, -4.042, 18.913], [-4.634, -10.211, 19.794], [-2.124, -2.39, 19.778], [-5.635, -4.987, 19.752], [-1.138, -7.607, 19.784], [-2.783, -9.04, 19.85], [-0.271, -1.225, 19.837], [-3.791, -3.822, 19.823], [0.741, -6.451, 19.871], [-5.712, -8.674, 20.808], [-3.211, -0.846, 20.793], [-6.719, -3.457, 20.78], [-2.217, -6.047, 20.76], [-3.868, -7.508, 20.881], [0.649, -10.105, 20.857], [-4.867, -2.282, 20.84], [-0.339, -4.888, 20.847], [-6.012, -0.649, 21.718], [-1.512, -3.262, 21.706], [-5.038, -5.865, 21.712], [-0.509, -8.456, 21.722], [1.22, -7.126, 21.894], [-2.284, -9.692, 21.872], [0.218, -1.902, 21.845], [-3.322, -4.528, 21.842], [-0.886, -0.346, 22.718], [-4.402, -2.962, 22.712], [0.136, -5.607, 22.75], [-3.365, -8.183, 22.794]]}, "structure_relaxed_in_r2scan": {"lattice_angstrom": [[-8.027, 0.0, 0.0], [2.007, -10.427, 0.0], [0.639, -1.925, 40.571]], "species": ["Nb", "Nb", "Nb", "Nb", "N", "N", "N", "N", "Nb", "Nb", "Nb", "Nb", "N", "N", "N", "N", "Nb", "Nb", "Nb", "N", "Nb", "N", "N", "N", "Nb", "Nb", "N", "N", "Nb", "N", "N", "Ge", "Ge", "Ge", "Ge", "Ge", "Ge", "Ge", "Ge", "Ge", "Ge", "Ge", "Ge", "Ge", "Ge", "Ge", "Ge", "Ge", "Ge", "Ge", "Ge", "Ge", "Ge", "Ge", "Ge", "Ge", "Ge", "Ge", "Ge", "Ge", "Ge", "Ge", "Ge", "Ge", "Ge", "Ge", "Ge", "Ge", "Ge", "Ge", "Ge", "Ge", "Ge", "Ge", "Ge", "Ge", "Ge", "Ge", "Ge", "Ge", "Ge", "Ge", "Ge", "Ge", "Ge", "Ge", "Ge", "Ge", "Ge", "Ge", "Ge", "Ge", "Ge", "Ge", "Ge", "Ge", "Ge", "Ge", "Ge", "Ge", "Ge", "Ge", "Ge", "Ge", "Ge", "Ge", "Ge", "Ge", "Ge", "Ge", "Ge", "Ge", "Ge", "Ge", "Ge", "Ge", "Ge", "Ge", "Ge", "Ge", "Ge", "Ge", "Ge", "Ge", "Ge", "Ge", "Ge", "N", "N", "Nb", "N", "N", "Nb", "Nb", "N", "N", "N", "Nb", "N", "Nb", "Nb", "Nb", "N", "N", "N", "N", "Nb", "Nb", "Nb", "Nb", "N", "N", "N", "N", "Nb", "Nb", "Nb", "Nb", "N", "N", "N", "N", "Nb", "Nb", "Nb", "Nb", "N", "N", "N", "N", "Nb", "Nb", "Nb", "Nb", "N", "N", "N", "N", "N", "N", "N", "N", "Nb", "Nb", "Nb", "Nb", "N", "N", "N", "N", "Nb", "Nb", "Nb", "Nb", "N", "N", "N", "N"], "cartesian_positions_angstrom": [[-1.395, -1.979, -17.032], [-4.15, -9.965, -16.952], [-5.014, -4.632, -16.928], [-0.498, -7.283, -16.917], [-7.768, -0.824, -16.883], [-3.254, -3.297, -16.855], [-2.346, -8.531, -16.83], [-6.796, -5.936, -16.782], [1.061, -9.564, -16.026], [-4.526, -1.736, -15.895], [-3.385, -6.776, -15.925], [0.066, -4.337, -15.888], [-2.655, -0.478, -15.878], [-1.616, -5.698, -15.88], [-6.175, -3.165, -15.985], [-5.146, -8.275, -15.704], [-2.779, -4.152, -15.136], [-1.685, -9.163, -15.098], [-7.087, -1.581, -14.894], [-0.026, -8.016, -14.88], [-6.514, -6.785, -14.9], [-5.444, -0.164, -14.949], [-4.547, -5.41, -14.947], [-0.952, -2.841, -14.893], [-2.043, -1.431, -14.153], [-4.713, -9.337, -14.024], [1.652, -10.433, -14.129], [-3.709, -2.532, -13.97], [-5.354, -3.778, -13.978], [0.793, -5.107, -13.89], [-2.838, -8.101, -13.821], [-6.191, -1.344, -12.089], [0.165, -4.793, -12.062], [-2.276, -8.093, -11.984], [-5.989, -7.999, -12.01], [-3.904, -4.658, -11.862], [-2.018, -1.054, -11.597], [-0.094, -7.079, -11.198], [-4.219, -0.056, -11.166], [-1.888, -3.482, -11.128], [-5.962, -3.559, -11.007], [-5.966, -10.369, -11.018], [-4.114, -6.873, -10.924], [-0.037, -6.998, -8.687], [-4.074, -0.011, -8.666], [-1.934, -3.517, -8.648], [-5.99, -10.388, -8.571], [-6.017, -3.493, -8.554], [-4.012, -6.946, -8.515], [-3.97, -2.335, -7.827], [-0.034, -9.296, -7.817], [-6.064, -5.826, -7.789], [0.01, -2.298, -7.786], [-1.984, -5.801, -7.774], [-4.006, -9.261, -7.742], [0.0, -2.317, -5.325], [0.0, -9.268, -5.325], [-4.013, -2.317, -5.325], [-4.013, -9.268, -5.325], [-6.02, -5.793, -5.325], [-2.007, -5.793, -5.325], [-6.02, -1.158, -4.506], [-6.02, -8.11, -4.506], [-2.007, -1.158, -4.506], [-2.007, -8.11, -4.506], [-4.013, -4.634, -4.506], [0.0, -4.634, -4.506], [-6.02, -1.158, -2.048], [-6.02, -8.11, -2.048], [-2.007, -1.158, -2.048], [-2.007, -8.11, -2.048], [-4.013, -4.634, -2.048], [0.0, -4.634, -2.048], [-4.013, 0.0, -1.229], [-4.013, -6.951, -1.229], [0.0, 0.0, -1.229], [0.0, -6.951, -1.229], [-2.007, -3.476, -1.229], [-6.02, -3.476, -1.229], [-4.013, 0.0, 1.229], [-4.013, -6.951, 1.229], [0.0, 0.0, 1.229], [0.0, -6.951, 1.229], [-2.007, -3.476, 1.229], [-6.02, -3.476, 1.229], [0.0, -9.268, 2.048], [-2.007, -5.793, 2.048], [-4.013, -9.268, 2.048], [-6.02, -5.793, 2.048], [0.0, -2.317, 2.048], [-4.013, -2.317, 2.048], [0.0, -9.268, 4.506], [-2.007, -5.793, 4.506], [-4.013, -9.268, 4.506], [-6.02, -5.793, 4.506], [0.0, -2.317, 4.506], [-4.013, -2.317, 4.506], [-6.02, -8.11, 5.325], [0.0, -4.634, 5.325], [-2.007, -8.11, 5.325], [-4.013, -4.634, 5.325], [-6.02, -1.158, 5.325], [-2.007, -1.158, 5.325], [-6.025, -1.164, 7.743], [-0.02, -4.624, 7.774], [-2.014, -8.126, 7.786], [-3.967, -4.6, 7.789], [-1.971, -1.128, 7.817], [-6.06, -8.089, 7.827], [-6.019, -3.48, 8.515], [-4.013, -6.932, 8.555], [-4.041, -0.036, 8.571], [-0.069, -6.907, 8.649], [-7.963, 0.014, 8.666], [-1.966, -3.427, 8.686], [-5.915, -3.551, 10.924], [-4.064, -0.054, 11.018], [-4.066, -6.863, 11.007], [-0.114, -6.94, 11.129], [-5.81, -10.366, 11.167], [-1.908, -3.343, 11.196], [0.014, -9.368, 11.596], [-6.123, -5.766, 11.865], [-4.04, -2.424, 12.01], [0.274, -2.328, 11.98], [-2.165, -5.628, 12.061], [-3.837, -9.079, 12.089], [-7.187, -2.315, 13.816], [-2.791, -5.316, 13.89], [-4.671, -6.645, 13.98], [-6.316, -7.892, 13.97], [-3.651, 0.008, 14.131], [-5.311, -1.089, 14.028], [0.047, -8.993, 14.152], [-1.045, -7.584, 14.892], [-5.478, -5.014, 14.949], [-4.575, -10.259, 14.954], [-3.509, -3.639, 14.901], [-1.971, -2.408, 14.879], [-2.936, -8.839, 14.893], [-0.313, -1.262, 15.1], [0.782, -6.273, 15.138], [-4.879, -2.15, 15.705], [-3.847, -7.261, 15.988], [-0.38, -4.726, 15.882], [0.659, -9.948, 15.878], [-2.064, -6.087, 15.888], [-6.637, -3.65, 15.931], [-5.498, -8.687, 15.897], [-3.057, -0.861, 16.028], [-3.227, -4.489, 16.783], [0.35, -1.894, 16.831], [1.256, -7.127, 16.857], [-2.258, -9.601, 16.882], [-1.5, -3.14, 16.917], [-5.007, -5.796, 16.928], [-5.875, -0.459, 16.958], [-0.601, -8.446, 17.033], [-5.056, -9.431, 17.869], [-2.546, -1.656, 17.894], [-6.063, -4.234, 17.815], [-1.577, -6.825, 17.868], [-3.629, -0.122, 18.75], [-7.175, -2.716, 18.708], [-2.672, -5.304, 18.761], [-6.056, -7.818, 18.755], [-4.382, -6.559, 18.884], [0.084, -9.147, 18.884], [-5.439, -1.36, 18.873], [-0.913, -3.959, 18.862], [-4.584, -10.144, 19.748], [-1.991, -2.297, 19.799], [-5.632, -4.934, 19.752], [-1.128, -7.546, 19.793], [-2.736, -9.012, 19.83], [-0.197, -1.114, 19.776], [-3.726, -3.749, 19.828], [0.754, -6.402, 19.791], [-5.658, -8.599, 20.744], [-3.168, -0.808, 20.793], [-6.65, -3.338, 20.744], [-2.111, -5.947, 20.783], [-3.75, -7.413, 20.819], [0.636, -10.051, 20.776], [-4.804, -2.211, 20.827], [-0.231, -4.803, 20.777], [-5.951, -0.564, 21.701], [-1.443, -3.202, 21.689], [-5.003, -5.791, 21.688], [-0.446, -8.39, 21.71], [1.314, -7.046, 21.813], [-2.208, -9.634, 21.865], [0.262, -1.798, 21.819], [-3.328, -4.534, 21.816], [-0.819, -0.266, 22.68], [-4.329, -2.918, 22.704], [0.219, -5.524, 22.703], [-3.321, -8.117, 22.757]]}}], "notes_on_the_results": {"notes": ["at hole barriers under 0.02 eV the Fermi level is inside r²SCAN's own valence band, whose holes may hold the barrier up", "the search could add or remove atoms at the chemical potentials given, as if from a reservoir, and the interface energy includes what that gained; had the two crystals been their only source, with pure elements left over, the same cells would give 1.92 J/m², or less if those elements reacted in turn"]}, "run_times": ["structure search with the learned potential PET-MAD, 6 runs (137 to 198 atoms): 656 to 1,219 s each on 16 vCPUs (AMD EPYC).", "r²SCAN relaxation in our DFT code, 4 runs (137 to 198 atoms): 193 to 1,611 s each on 16 vCPUs (AMD EPYC, Intel Xeon).", "r²SCAN single point in our DFT code (137 atoms): 1,095 s on 16 vCPUs (Intel Xeon).", "r²SCAN single point in our DFT code (138 atoms): 152 s on 16 vCPUs (AMD EPYC).", "r²SCAN single point in our DFT code, 2 runs (198 atoms): 187 to 351 s each on 60 vCPUs (AMD EPYC, Intel Xeon)."]}